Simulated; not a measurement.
{"formula": "Y4ZrAs5", "space_group": "I4/m", "property": "orbital make-up of the electronic states", "method": {"name": "r²SCAN, with Löwdin's projections of the states", "program": "our DFT code", "known_error": "In our tests on 61 crystals, our DFT code and VASP agreed within 0.05 eV on a centre and 1 point on a share nine times in ten, but another choice of orbitals often changes a share by 10 to 60% of itself, and typically moves a centre by 0.1 eV, or by 0.3 for an early metal's d and 0.7 for a metal's p."}, "notes": ["Our DFT code projects the states on free atoms' orbitals, made orthogonal by Löwdin's method, and our own script averages over energy, so counts and shares are approximate.", "A shell's centre is the mean energy of the middle 80% of its filled states, over all its element's atoms, and its marks are the means around their 10% and 90% points. Its count includes its share of the bonds, so a formally empty shell has one too.", "Energies are from the Fermi level, and states are counted down to −17 eV. A shell may have gaps between its marks, so its centre is a mean and needn't be a level. Weight in a distant band can pull a mark far out, and the centre too.", "Densities of states are of both spins, and are converged to about 5%, except beside narrow peaks and in dips. Those at the Fermi level are averaged over about 0.1 eV, so beside a steep edge they take in its tail.", "The rest of the states lies in shells that aren't named, such as most elements' outer s, or in no orbital, as between the atoms. Most metals' empty p shells aren't projected on, so their neighbours' counts and shares take in part of that weight.", "The d shell of Y is wide enough to take in part of the neighbours' states, so its weight in the filled states and at the Fermi level can be too high."], "values": {"filled_shells": {"Y 4d": {"electrons_per_atom": 2.0, "centre_eV": null, "lower_mark_eV": null, "upper_mark_eV": -1.4}, "Zr 4d": {"electrons_per_atom": 2.8, "centre_eV": -3.11, "lower_mark_eV": null, "upper_mark_eV": -1.1}, "As 4s": {"electrons_per_atom": 1.5, "centre_eV": -11.08, "lower_mark_eV": -11.6, "upper_mark_eV": -10.4}, "As 4p": {"electrons_per_atom": 3.9, "centre_eV": -3.03, "lower_mark_eV": -4.4, "upper_mark_eV": -1.8}}, "states_at_the_fermi_level_per_eV_per_atom": 0.21, "mean_states_per_eV_per_atom_in_ranges_from_the_fermi_level": {"−1.5 to 0 eV": 0.13, "−0.3 to 0 eV": 0.17, "0 to 0.3 eV": 0.27, "0 to 1.5 eV": 0.46}, "shares_at_the_fermi_level_percent": {"Y 4d": 47, "Zr 4d": 30, "As 4p": 19, "the rest": 4}, "states_at_the_fermi_level_per_eV_per_atom_of_its_element": {"Y 4d": 0.25, "Zr 4d": 0.64, "As 4s": 0.002, "As 4p": 0.081}}, "structure": {"cell": {"a": 9.068, "c": 5.739}, "sites": [["Y", "8h", 0.1996, 0.4025, 0], ["Zr", "2a", 0, 0, 0], ["As", "2b", 0, 0, 0.5], ["As", "8h", 0.0975, 0.7087, 0]], "relaxed_in": "r²SCAN", "starting_structure": "a calculated one from the Alexandria database"}, "ground_state": {"method": "r²SCAN", "program": "our DFT code", "energy_above_hull_meV_per_atom": 16, "magnetic_order": "none"}, "notes_on_the_results": {"notes": ["Part of Y 4d lies far down, among the s bands, which pull its lower mark down to −9.6 eV, and can pull its centre too, which comes out at −3.41 eV, so neither is given as a value.", "Part of Zr 4d lies far down, among the s bands, which pull its lower mark down to −7.3 eV, so that isn't given as a value.", "Within 1.5 eV of the Fermi level the density of states, per eV and atom and averaged over about 0.1 eV, is highest (0.77) at +1.40 eV. Within 1.5 eV of the Fermi level it is lowest (0.084) at −0.95 eV."]}, "run_times": {"this_property": ["Our DFT code, r²SCAN single point with density of states (10 atoms, 8×8×8 k-mesh, 14×14×14 k-mesh for the density of states): 48 s on 16 vCPUs (AMD EPYC)."]}}